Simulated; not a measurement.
{"formula": "Li3Tl3MgCl8", "space_group": "R-3m", "property": "effective masses", "method": {"name": "r²SCAN+rVV10 without spin–orbit coupling or phonons, as the bare bands' conductivity masses, averaged over each edge's carriers at 300 K", "program": "The DFT code and BoltzTraP2 26.3.1", "known_error": "In our tests against HSE06 with spin–orbit coupling, r²SCAN's mean masses were 8% off for the electrons of 12 semiconductors and 13% off for the holes of nine, which were mostly too light."}, "notes": ["A carrier's mass is the harmonic mean over directions.", "The distance to the next band is the least at one k-point, among the states within 0.1 eV of the edge.", "Spin–orbit coupling on its heavy atoms can change the masses markedly.", "Coordinates of k are in the reciprocal axes of the conventional cell.", "The remaining notes are on the crystal's structure and ground state.", "Without spin–orbit coupling, the gap in r²SCAN+rVV10 of a halide of Tl or Pb is typically about 10% too narrow.", "With spin–orbit coupling a gap in r²SCAN+rVV10 is usually too narrow, so it needn't be nearer the real one than the gap without."], "values": {"electron_mass_mₑ": 0.44, "electron_masses_by_direction_mₑ": {"in the ab plane": 0.41, "along c": 0.52}, "electron_density_of_states_mass_mₑ": 0.44, "effective_density_of_conduction_states_at_300_K_per_cm3": 7.2e+18, "conduction_bottom_at": "Γ", "distance_to_the_next_conduction_band_eV": 1.06, "hole_mass_mₑ": 0.85, "hole_masses_by_direction_mₑ": {"in the ab plane": 2.8, "along c": 0.35}, "hole_density_of_states_mass_mₑ": 1.4, "effective_density_of_valence_states_at_300_K_per_cm3": 4.3e+19, "valence_top_at": "zone-boundary point k = (0, 0, 1.5)", "distance_to_the_next_valence_band_eV": 0.39}, "structure": {"cell": {"a": 7.496, "c": 22.084}, "sites": [["Li", "9d", 0.5, 0, 0.5], ["Tl", "9e", 0.5, 0, 0], ["Mg", "3b", 0, 0, 0.5], ["Cl", "6c", 0, 0, 0.2293], ["Cl", "18h", 0.1626, 0.8374, 0.5625]], "relaxed_in": "r²SCAN+rVV10", "starting_structure": "a calculated one from the Alexandria database"}, "ground_state": {"method": "r²SCAN+rVV10", "program": "dft", "energy_above_hull_meV_per_atom": 51, "magnetic_order": "none"}, "run_times": {"this_property": ["r²SCAN+rVV10 single point with band energies, 6 runs (15 atoms, 25 k-points): from 5 s (bands at 28 k-points) to 20 s (bands at 320 k-points) on 16 vCPUs, summing to 71 s.", "BoltzTraP2, band interpolation and Boltzmann transport (15 atoms, 4 bands, 381 irreducible k-points): 10 s on 4 vCPUs (Intel Xeon).", "Together these used 20 vCPU-minutes."]}}